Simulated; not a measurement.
{"series": "Ions by the loss of Cl from SnClₙ(NH2), in the gas", "what_changes": "the number of Cl ligands, n", "about": "These values are gathered from the members' own records, and the series may have further members that aren't given here. A pair of members is compared in the methods that have both. The methods disagree on it if two put it in opposite orders, each by more than any stated margin, and it's otherwise too close to tell if one is within that margin. Signs are counted likewise. A percentage is null where the mean size is within the margin. Agreement between methods doesn't show that they're right.", "quantities": [{"quantity": "the threshold at 0 K of dissociative attachment, with the electron on what is lost, in eV", "methods_and_checks": ["A threshold is the least energy that an electron has to bring for the parts at rest, with no barrier or resonance calculated, and a negative one means that the step gives out energy. Single points in PySCF, in a triple-zeta basis with diffuse functions (quadruple zeta for CCSD(T)), on ωB97X-D3(BJ) structures, with a shared spin–orbit shift and, unless the value is vertical, zero-point energy. A member may never have been made. Each ion has the lowest form that any start reached. Other isomers weren't searched for, and may lie lower. Thresholds of attachment aren't checked against measurements."], "members": [{"member": "e⁻ + SnCl(NH2) → Sn(NH2) + Cl⁻", "ωB97M-V": 0.52, "PBE0-D3(BJ)": 0.57, "r²SCAN-D4": 0.56, "B2GP-PLYP-D3(BJ)": 0.57, "CCSD(T)": 0.55}, {"member": "e⁻ + SnCl2(NH2) → SnCl(NH2) + Cl⁻", "ωB97M-V": -1.66, "PBE0-D3(BJ)": -1.49, "r²SCAN-D4": -1.44, "B2GP-PLYP-D3(BJ)": -1.68, "CCSD(T)": -1.67}, {"member": "e⁻ + SnCl3(NH2) → SnCl2(NH2) + Cl⁻", "ωB97M-V": 0.03, "PBE0-D3(BJ)": -0.01, "r²SCAN-D4": -0.1, "B2GP-PLYP-D3(BJ)": 0.03, "CCSD(T)": 0.11}], "agreement": {"margin": 0.05, "all methods": {"on_each_member's_sign": {"agree": 2, "disagree": 1}, "on_each_pair's_order": {"agree": 3, "disagree": 0}}, "PBE0-D3(BJ) against ωB97M-V": {"on_each_member's_sign": {"agree": 2, "disagree": 0, "too_close_to_tell": 1}, "on_each_pair's_order": {"agree": 3, "disagree": 0}, "mean_difference": 0.06, "mean_absolute_difference_as_percent_of_the_mean_size": 11.8, "mean_absolute_difference_in_changes_between_members_as_percent_of_their_mean_size": 9.6}, "r²SCAN-D4 against ωB97M-V": {"on_each_member's_sign": {"agree": 2, "disagree": 0, "too_close_to_tell": 1}, "on_each_pair's_order": {"agree": 3, "disagree": 0}, "mean_difference": 0.0433, "mean_absolute_difference_as_percent_of_the_mean_size": 17.6, "mean_absolute_difference_in_changes_between_members_as_percent_of_their_mean_size": 16.1}, "B2GP-PLYP-D3(BJ) against ωB97M-V": {"on_each_member's_sign": {"agree": 2, "disagree": 0, "too_close_to_tell": 1}, "on_each_pair's_order": {"agree": 3, "disagree": 0}, "mean_difference": 0.01, "mean_absolute_difference_as_percent_of_the_mean_size": 3.2, "mean_absolute_difference_in_changes_between_members_as_percent_of_their_mean_size": 3.2}, "CCSD(T) against ωB97M-V": {"on_each_member's_sign": {"agree": 2, "disagree": 0, "too_close_to_tell": 1}, "on_each_pair's_order": {"agree": 3, "disagree": 0}, "mean_difference": 0.0333, "mean_absolute_difference_as_percent_of_the_mean_size": 5.4, "mean_absolute_difference_in_changes_between_members_as_percent_of_their_mean_size": 4.1}}}, {"quantity": "the threshold at 0 K of dissociative ionisation, in eV", "methods_and_checks": ["A threshold is the least energy that an electron has to bring for the parts at rest, with no barrier or resonance calculated, and a negative one means that the step gives out energy. Single points in PySCF, in a triple-zeta basis with diffuse functions (quadruple zeta for CCSD(T)), on ωB97X-D3(BJ) structures, with a shared spin–orbit shift and, unless the value is vertical, zero-point energy. A member may never have been made. Each ion has the lowest form that any start reached. Other isomers weren't searched for, and may lie lower. The check that follows covers only the members that are marked as within it. On 16 measured thresholds of dissociative ionisation (of halomethanes, three hydrides and three carbonyls), ωB97M-V is off by a mean of 0.25 eV (2.1%), which passes the limit of 3% that was set beforehand, as do its trends."], "members": [{"member": "e⁻ + SnCl(NH2) → Sn(NH2)⁺ + Cl + 2 e⁻", "ωB97M-V": 10.69, "PBE0-D3(BJ)": 10.72, "r²SCAN-D4": 10.84, "B2GP-PLYP-D3(BJ)": 10.64, "CCSD(T)": 10.68}, {"member": "e⁻ + SnCl2(NH2) → SnCl(NH2)⁺ + Cl + 2 e⁻", "ωB97M-V": 10.96, "PBE0-D3(BJ)": 10.97, "r²SCAN-D4": 11.07, "B2GP-PLYP-D3(BJ)": 10.84, "CCSD(T)": 10.95}, {"member": "e⁻ + SnCl3(NH2) → SnCl2(NH2)⁺ + Cl + 2 e⁻", "ωB97M-V": 11.61, "PBE0-D3(BJ)": 11.56, "r²SCAN-D4": 11.63, "B2GP-PLYP-D3(BJ)": 11.54, "CCSD(T)": 11.62}], "agreement": {"margin": 0.05, "all methods": {"on_each_member's_sign": {"agree": 3, "disagree": 0}, "on_each_pair's_order": {"agree": 3, "disagree": 0}}, "PBE0-D3(BJ) against ωB97M-V": {"on_each_member's_sign": {"agree": 3, "disagree": 0}, "on_each_pair's_order": {"agree": 3, "disagree": 0}, "mean_difference": -0.00333, "mean_absolute_difference_as_percent_of_the_mean_size": 0.3, "mean_absolute_difference_in_changes_between_members_as_percent_of_their_mean_size": 8.7}, "r²SCAN-D4 against ωB97M-V": {"on_each_member's_sign": {"agree": 3, "disagree": 0}, "on_each_pair's_order": {"agree": 3, "disagree": 0}, "mean_difference": 0.0933, "mean_absolute_difference_as_percent_of_the_mean_size": 0.8, "mean_absolute_difference_in_changes_between_members_as_percent_of_their_mean_size": 14.1}, "B2GP-PLYP-D3(BJ) against ωB97M-V": {"on_each_member's_sign": {"agree": 3, "disagree": 0}, "on_each_pair's_order": {"agree": 3, "disagree": 0}, "mean_difference": -0.08, "mean_absolute_difference_as_percent_of_the_mean_size": 0.7, "mean_absolute_difference_in_changes_between_members_as_percent_of_their_mean_size": 7.6}, "CCSD(T) against ωB97M-V": {"on_each_member's_sign": {"agree": 3, "disagree": 0}, "on_each_pair's_order": {"agree": 3, "disagree": 0}, "mean_difference": -0.00333, "mean_absolute_difference_as_percent_of_the_mean_size": 0.1, "mean_absolute_difference_in_changes_between_members_as_percent_of_their_mean_size": 2.2}}}, {"quantity": "the threshold at 0 K of dissociative attachment, with the electron on what remains, in eV", "methods_and_checks": ["A threshold is the least energy that an electron has to bring for the parts at rest, with no barrier or resonance calculated, and a negative one means that the step gives out energy. Single points in PySCF, in a triple-zeta basis with diffuse functions (quadruple zeta for CCSD(T)), on ωB97X-D3(BJ) structures, with a shared spin–orbit shift and, unless the value is vertical, zero-point energy. A member may never have been made. Each ion has the lowest form that any start reached. Other isomers weren't searched for, and may lie lower. Thresholds of attachment aren't checked against measurements."], "members": [{"member": "e⁻ + SnCl(NH2) → Sn(NH2)⁻ + Cl", "ωB97M-V": 3.59, "PBE0-D3(BJ)": 3.46, "r²SCAN-D4": 3.45, "B2GP-PLYP-D3(BJ)": 3.57, "CCSD(T)": 3.48}, {"member": "e⁻ + SnCl2(NH2) → SnCl(NH2)⁻ + Cl", "ωB97M-V": 1.08, "PBE0-D3(BJ)": 1.15, "r²SCAN-D4": 1.23, "B2GP-PLYP-D3(BJ)": 1.03, "CCSD(T)": 1.01}, {"member": "e⁻ + SnCl3(NH2) → SnCl2(NH2)⁻ + Cl", "ωB97M-V": 0.2, "PBE0-D3(BJ)": 0.23, "r²SCAN-D4": 0.23, "B2GP-PLYP-D3(BJ)": 0.11, "CCSD(T)": 0.19}], "agreement": {"margin": 0.05, "all methods": {"on_each_member's_sign": {"agree": 3, "disagree": 0}, "on_each_pair's_order": {"agree": 3, "disagree": 0}}, "PBE0-D3(BJ) against ωB97M-V": {"on_each_member's_sign": {"agree": 3, "disagree": 0}, "on_each_pair's_order": {"agree": 3, "disagree": 0}, "mean_difference": -0.01, "mean_absolute_difference_as_percent_of_the_mean_size": 4.7, "mean_absolute_difference_in_changes_between_members_as_percent_of_their_mean_size": 5.9}, "r²SCAN-D4 against ωB97M-V": {"on_each_member's_sign": {"agree": 3, "disagree": 0}, "on_each_pair's_order": {"agree": 3, "disagree": 0}, "mean_difference": 0.0133, "mean_absolute_difference_as_percent_of_the_mean_size": 6.6, "mean_absolute_difference_in_changes_between_members_as_percent_of_their_mean_size": 8.6}, "B2GP-PLYP-D3(BJ) against ωB97M-V": {"on_each_member's_sign": {"agree": 3, "disagree": 0}, "on_each_pair's_order": {"agree": 3, "disagree": 0}, "mean_difference": -0.0533, "mean_absolute_difference_as_percent_of_the_mean_size": 3.3, "mean_absolute_difference_in_changes_between_members_as_percent_of_their_mean_size": 2.1}, "CCSD(T) against ωB97M-V": {"on_each_member's_sign": {"agree": 3, "disagree": 0}, "on_each_pair's_order": {"agree": 3, "disagree": 0}, "mean_difference": -0.0633, "mean_absolute_difference_as_percent_of_the_mean_size": 3.9, "mean_absolute_difference_in_changes_between_members_as_percent_of_their_mean_size": 2.9}}}]}